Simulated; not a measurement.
{"formula": "KB6", "space_group": "Pm-3m", "property": "relaxed structure and ground state", "method": {"name": "r²SCAN0", "program": "dft", "in_general": "The crystal is relaxed with density functional theory in a plane-wave PAW code, using r²SCAN0, a hybrid of r²SCAN with a quarter of exact exchange, with spin. DFT starts from a learned potential's guess (PET-MAD or PET-OMat) where that lies near the starting structure, and from the starting structure too where the guess goes far. A few collinear magnetic orders are tried wherever a moment survives, and the relaxation keeps the starting symmetry unless such an order lowers it. All this is at 0 K, for perfectly ordered crystals, without zero-point energy, spin–orbit coupling, a Hubbard U or long-range dispersion forces. Here r²SCAN relaxes each crystal first and searches its magnetic orders. r²SCAN0 then relaxes it again on a coarser k-mesh, and its energy is corrected to the usual mesh by the change that r²SCAN shows between the two. In HSE06, where we tested it, that leaves an error of about 2 meV per atom in an insulator, and up to 20 in a metal. Where both functionals give a crystal no moments and a gap of over 0.15 eV, and r²SCAN shows that the coarser mesh displaces its structure, that is corrected in the same way."}, "notes": ["r²SCAN0 began from r²SCAN's result, and ran on a coarser k-mesh. Its energy is corrected to the usual mesh by the change that r²SCAN shows between the two, which in a metal leaves it uncertain by 5 to 20 meV per atom."], "values": {"volume_Å3_per_atom": 10.58, "density_g_per_cm3": 2.33, "formation_energy_eV_per_atom": -0.024, "band_gap_eV": 0.0, "magnetic_order": "none"}, "structure": {"cell": {"a": 4.199}, "sites": [["K", "1a", 0, 0, 0], ["B", "6f", 0.1989, 0.5, 0.5]], "relaxed_in": "r²SCAN0", "starting_structure": "a calculated one from the Materials Project", "before_relaxation": {"space_group": "Pm-3m", "cell": {"a": 4.212}, "sites": [["K", "1a", 0, 0, 0], ["B", "6f", 0.1989, 0.5, 0.5]]}}, "notes_on_the_results": {"notes": ["Relaxed KB₆: space group Pm-3m, 7 atoms in the primitive cell, 10.58 Å³ per atom, 2.33 g/cm³", "Neighbours: K has 24 B at 3.08 Å. B has 5 B (1 at 1.67 and 4 at 1.79 Å) and 4 K at 3.08 Å.", "Formation energy: −0.024 eV per atom, from bcc K (space group Im-3m) and α-rhombohedral B (space group R-3m).", "Magnetism: no moments.", "r²SCAN had relaxed the crystal to 10.66 Å³ per atom.", "Band gap (r²SCAN0): none, so it is a metal."]}, "run_times": {"this_calculation": ["r²SCAN single point, 6 runs (7 atoms): from 3 s (500 k-points, light settings) to 4 s (256 k-points) on 4 vCPUs (AMD EPYC), summing to 23 s.", "r²SCAN relaxation (7 atoms, 500 k-points, 5 steps): 5 s on 4 vCPUs (AMD EPYC).", "r²SCAN0 relaxation (7 atoms, 256 k-points, 4 steps): 24 s on 16 vCPUs (AMD EPYC).", "Together these used 8.3 vCPU-minutes."]}}